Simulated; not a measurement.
{"formula": "K2ReF8", "space_group": "Pnma", "property": "magnetic ground state among collinear orders", "method": {"name": "r²SCAN", "program": "dft", "known_error": "On insulators without a U in our tests, it told rightly whether a magnet has a net moment or is an antiferromagnet in 124 of 135, missed measured ordered moments by 0.4 μB on average, and gave an order to 9 of 22 that really have none. Its competing phases and elements may have used any of our builds. Put on one zero, their energies agreed within 0.13 meV per atom in nine of ten, but about one magnetic run in fifty ended in another state."}, "notes": ["The moments are spins alone, and a site's is that within a sphere whose radius is about 0.4 of its atom's shortest bond. That holds only a third to three quarters of a 4d or 5d ion's spin.", "The values with spin–orbit coupling rest on a further run, with no atom moved and the spins started along c. All the others leave it out.", "The magnetic orders were compared without spin–orbit coupling, which is strong on Re, and can change which is lowest."], "caution": "Some of these results are doubtful; see the notes after them.", "values": {"magnetic_order": "ferromagnetic", "kind_of_order_is_decided_in_this_method": false, "net_moment_μB_per_formula_unit": 1.0, "magnetisation_T": 0.074, "site_moments_μB": {"Re": 0.49}, "with_spin_orbit": {"sizes_of_spin_moments_μB": {"Re": 0.48}, "net_spin_moment_μB_per_formula_unit": 0.98}, "without_it_on_the_same_k_points": {"sizes_of_spin_moments_μB": {"Re": 0.49}, "net_spin_moment_μB_per_formula_unit": 1.0}, "list_of_orders": [{"order": "spins opposed in none of the Re–Re pairs at 5.36 Å and half at 5.61 Å", "energy_meV_per_magnetic_atom": -0.4}, {"order": "spins opposed in half of the Re–Re pairs at 5.36 Å and half at 5.61 Å", "energy_meV_per_magnetic_atom": -0.3}, {"order": "spins opposed in all of the Re–Re pairs at 5.36 Å and half at 5.61 Å", "energy_meV_per_magnetic_atom": -0.3}, {"order": "spins opposed in half of the Re–Re pairs at 5.36 Å and all at 5.61 Å", "energy_meV_per_magnetic_atom": -0.1}, {"order": "parallel spins", "energy_meV_per_magnetic_atom": 0}]}, "structure": {"cell": {"a": 8.622, "b": 5.846, "c": 12.44}, "sites": [["K", "4c", 0.0519, 0.25, 0.2103], ["K", "4c", 0.17, 0.25, 0.56], ["Re", "4c", 0.2148, 0.25, 0.8778], ["F", "4c", -0.0022, 0.25, 0.839], ["F", "4c", 0.2657, 0.25, 0.0309], ["F", "8d", 0.1047, 0.549, 0.3872], ["F", "8d", 0.1303, 0.5264, 0.9352], ["F", "8d", 0.2064, 0.0484, 0.7526]], "relaxed_in": "r²SCAN", "starting_structure": "a measured one from the Crystallography Open Database"}, "ground_state": {"method": "r²SCAN", "program": "dft", "energy_above_hull_meV_per_atom": 0}, "notes_on_the_results": {"notes": ["By their coarse meshes of k-points, the list's energies can be several meV off.", "The lowest orders that were compared lie within 1 meV per magnetic atom of each other, so in this method the crystal would order only below about 10 K, if at all, unless other pairs of spins couple more strongly.", "The magnetic order is undecided, since the lowest states are too close to rank with confidence. One of them has opposed spins and no net moment, and the values are for another.", "No state is clearly lower than this one, of those found from 11 collinear starts. The list's distances and energies, per Re, are from rougher runs with fewer k-points, on the structure relaxed from parallel spins. With the full k-points, and relaxed only where that promised a gain, the best other state lies 0.3 meV per Re lower. That is so slight that parallel spins are shown by convention. The gap depends on the order: in r²SCAN and on the same k-points, another state, with opposed spins and no net moment, has a gap that is 0.07 eV wider. The list leaves out further states, from −0.1 up.", "Without a U, the gap in r²SCAN of a compound with moments on an open d shell can be several times too narrow."]}}